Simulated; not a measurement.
{"formula": "La5AuSi2", "space_group": "I4/mcm", "property": "electric field gradients and quadrupole couplings", "method": {"name": "r²SCAN", "program": "dft", "known_error": "In our tests on 74 crystals, 83 quadrupole couplings of various elements lay typically 10% from the measured ones, and within 25% four times in five, though small ones can be far off."}, "notes": ["The gradients are for atoms at rest. Vzz is the tensor's principal value of largest size. A coupling is the size of eQVzz/h, for the isotope's tabulated quadrupole moment Q (Stone, IAEA, INDC(NDS)-0833, 2021). A site's number counts its element's sites in the structure's order. The gradients are calculated with harder PAW data than usual, which can change the gradients at elements other than Au by about a tenth.", "Spin–orbit coupling is left out, which can move the gradients at and beside Au. In our tests it moved some heavy elements' by next to nothing, and Bi's in Bi₂Se₃ by over half."], "caution": "Some of these results are doubtful; see the notes after them.", "structure": {"cell": {"a": 7.885, "c": 14.927}, "sites": [["La", "4c", 0, 0, 0], ["La", "16l", 0.1779, 0.6779, 0.1432], ["Au", "4a", 0, 0, 0.25], ["Si", "8h", 0.388, 0.888, 0]], "relaxed_in": "r²SCAN", "starting_structure": "a calculated one from the Alexandria database"}, "values": {"sites": {"La1": {"Vzz_1e21_V_per_m2": 17.0, "asymmetry": 0.0, "isotope": "139La", "quadrupole_coupling_size_MHz": 84.8, "highest_NQR_line_MHz": 18.2}, "La2": {"Vzz_1e21_V_per_m2": 2.74, "asymmetry": 0.52, "isotope": "139La", "quadrupole_coupling_size_MHz": 13.6, "highest_NQR_line_MHz": 2.84}, "Si": {"Vzz_1e21_V_per_m2": 2.19, "asymmetry": 0.5}}}, "ground_state": {"method": "r²SCAN", "program": "dft", "energy_above_hull_meV_per_atom": 27, "magnetic_order": "none"}, "notes_on_the_results": {"notes": ["By Löwdin's projections, Au's d orbitals hold 9.56 electrons, and dxy + dx²−y² − (dxz + dyz)/2 − dz² is −0.01, with z along the axis of Vzz. These counts move charge from anions to cations, so they compare only between sites with like neighbours, and to about 0.03 electron. A positive imbalance makes Vzz more positive, but uneven p orbitals, which aren't counted, often outweigh it.", "At La1, La2 and Si, a coarser mesh of k-points may change the gradient by up to a quarter, or by 0.04 × 10²¹ V/m² where it is small.", "The remaining notes are on the crystal's structure and ground state.", "No moments are counted, by the atomic spheres and the net moment, but the run that gives the ground state's energy is spin-polarised, which the real crystal may not be. Its spin density's absolute value adds up to 0.13 μB per atom. Other results here may be for a state without spin."]}, "run_times": {"this_property": ["r²SCAN single point with electric field gradients (16 atoms, 432 k-points, 800 eV cutoff): 49 s on 16 vCPUs (AMD EPYC).", "r²SCAN single point with electric field gradients (16 atoms, 200 k-points, 800 eV cutoff): 76 s on 4 vCPUs (AMD EPYC).", "r²SCAN single point (16 atoms, 200 k-points, spin-polarised): 66 s on 16 vCPUs (AMD EPYC).", "Together these used 36 vCPU-minutes."]}}